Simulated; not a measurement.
{"formula": "MnSe2", "space_group": "Cmce", "property": "relaxed structure and formation energy", "method": {"name": "r²SCAN+rVV10", "program": "dft", "known_error": "On layered crystals in our tests, it missed measured formation enthalpies by 0.08 eV per atom and volumes by 1.9% on average. Its competing phases and elements may have used any of our builds. Put on one zero, their energies agreed within 0.13 meV per atom in nine of ten, but about one magnetic run in fifty ended in another state."}, "notes": ["A learned potential took the relaxation's first steps, and DFT finished it. No distortion of lower symmetry was looked for, except any that an order of spins or orbitals brings, so the crystal may be unstable against one.", "The hull is built from a list of measured and predicted phases of these elements, in the same method. Most of those were relaxed by a learned potential and then loosely by DFT, which in a few left the potential's cell as it was.", "In our tests the cohesive energies of 22 transition metals missed by 0.4 eV per atom on average, and a compound carries its elements' errors in proportion.", "The states at the Fermi level are averaged over about 0.1 eV.", "The formation energy is relative to antiferromagnetic δ-Mn (lower in r²SCAN+rVV10 than its usual form) and trigonal Se.", "Without a U, r²SCAN+rVV10 can turn an insulating sulfide or selenide with moments into a metal, as r²SCAN did GaV₄S₈ in our tests, though most such metals had no gap in HSE06 either.", "r²SCAN+rVV10 can give a metal moments that are too large, or that the real one lacks, and can choose the wrong order.", "r²SCAN's large moments on Mn made several metals' volumes over 5% too large in our tests."], "values": {"formation_energy_eV_per_atom": -0.678, "energy_above_hull_meV_per_atom": 7, "cohesive_energy_eV_per_atom": 3.63, "band_gap_eV": 0.0, "states_at_fermi_level_per_eV_per_atom": 0.26, "unenhanced_sommerfeld_coefficient_mJ_per_K2_per_mol_of_atoms": 0.62, "density_g_per_cm3": 5.5, "volume_Å3_per_atom": 21.41, "magnetic_order": "ferromagnetic", "kind_of_order_is_decided_in_this_method": true, "net_moment_μB_per_formula_unit": 3.01, "dimensions_of_bonding": 2, "is_polar": false, "nearest_neighbours_Å": {"Mn–Se": 2.48}, "neighbours": {"Mn": "6 Se (2 at 2.48 and 4 at 2.49 Å) [MnSe₆ octahedron]", "Se": "3 Mn (1 at 2.48 and 2 at 2.49 Å)"}, "shortest_distances_of_other_pairs_Å": {"Mn–Mn": 3.55}, "lowest_mixture_of_other_formulas": [{"formula": "Mn2Se3", "space_group": "C2/m", "share_of_atoms": 0.833, "formation_energy_eV_per_atom": -0.777, "structure_is_from": "Alexandria"}, {"formula": "Se", "share_of_atoms": 0.167}], "energy_above_that_mixture_meV_per_atom": -31}, "measured": ["Measured on MnSe2 (Pa-3): formation enthalpy -180.5 kJ/mol (298 K).", "Measured on MnSe2 (Pa-3): formation enthalpy -0.578 eV/atom.", "Measured on MnSe2 (Pa-3): formation enthalpy -180.5 kJ/mol, or -0.6236 eV/atom (single crystal, 298.15 K, recalculated from 630-760 K with estimated heat capacity, emf).", "Measured on MnSe2 (P-3m1): saturation moment per atom 1.3 μB (monolayer, film, approximate, MBE-grown on GaSe-seeded GaAs).", "Measured on MnSe2 (Pa-3): volume 22.02 Å³/atom (diffraction)."], "structure": {"cell": {"a": 3.573, "b": 6.135, "c": 11.719}, "sites": [["Mn", "4a", 0, 0, 0], ["Se", "8f", 0, 0.1664, 0.381]], "relaxed_in": "r²SCAN+rVV10", "before_relaxation": {"source": "a calculated one from the Alexandria database", "space_group": "Cmce", "cell": {"a": 3.486, "b": 6.033, "c": 13.689}, "sites": [["Mn", "4a", 0, 0, 0], ["Se", "8f", 0, 0.1666, 0.3949]]}}, "notes_on_the_results": {"notes": ["Through its 6 Se, Mn shares edges with 6 Mn.", "The strongest bonds, judged by their lengths, form layers, and the shortest contact between those is Se–Se at 3.55 Å.", "The crystal lies 7 meV per atom above another structure of this formula, one built by analogy with a form of VSe₂, in space group P-3m1. That structure has a formation energy of −0.685 eV per atom and 20.9 Å³ per atom, and is listed with 3 atoms in its primitive cell. On its own mesh of k-points, that structure's gap is zero in r²SCAN+rVV10 (a full calculation may find another magnetic order, and a gap that differs by about 1 eV).", "Another structure of this formula, a measured one (COD 1010097) in space group Pa-3, lies 43 meV per atom above the crystal.", "It has no gap, as the valence and conduction bands overlap, by at least 0.68 eV."]}, "run_times": {"relaxation_and_ground_state": ["The learned potential PET-OMat, first guess at the structure, which DFT may not use (6 atoms): 8 s on 4 vCPUs (AMD EPYC).", "r²SCAN+rVV10 single point, 7 runs (6 atoms, spin-polarised): from 12 s (240 k-points, light settings) to 22 s (384 k-points, light settings) on 4 vCPUs (Intel Xeon), summing to 1.8 min.", "r²SCAN+rVV10 single point, 13 runs (spin-polarised, light settings): from 5 s (12 atoms, 120 k-points) to 17 s (24 atoms, 96 k-points) on 16 vCPUs, summing to 2.3 min.", "r²SCAN+rVV10 relaxation, 6 runs (spin-polarised): from 13 s (6 atoms, 324 k-points, 6 steps) to 42 s (12 atoms, 392 k-points, 5 steps) on 16 vCPUs (AMD EPYC), summing to 2.2 min.", "r²SCAN+rVV10 single point with band energies, 6 runs (6 atoms, 784 k-points, spin-polarised): from 11 s (bands at 10 k-points) to 22 s (bands at 456 k-points) on 16 vCPUs (AMD EPYC), summing to 96 s.", "Together these used 1.8 vCPU-hours."]}}